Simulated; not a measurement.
{"step": "MoOCl4* → MoOCl3* + Cl*", "covered_by": "CO*, 8 in the cell, or 7.2 a nm²", "face": "Mo(321)", "about": "Part of a network of reactions for the thermal atomic layer deposition of Mo on itself. The slab was cut from the crystal at rev-vdW-DF2's lattice (a = 3.149 Å), and is 8.2 Å thick, with its lowest 45% of atoms held. It has narrow (110) terraces, between close-packed steps. In rev-vdW-DF2's tests of this slab with Cl, CO and an adatom, a finer k-mesh than the energies' moved an energy of adsorption by up to 0.02 eV (0.9%), a wider cell (where the site was the same) by 0.010 eV (0.5%), and more held layers by 0.007 eV (0.4%), where the percentages are of those energies' mean size.", "method": "Plane-wave PAW DFT in our DFT code. rev-vdW-DF2 made the structures and vibrations, from starts that learned potentials proposed, and r²SCAN+rVV10, optB88-vdW and RPBE are single points on those structures. optB88-vdW is close kin to rev-vdW-DF2, so their agreement shows little. RPBE has no dispersion, so it binds large fragments too weakly, to the slab and to each other. A star marks what is adsorbed. Energies are electronic, with no zero-point energy unless they say so. PET-MAD ran with D3 dispersion. The slab is Mo66, with its lowest 30 atoms held, in a cell of 1.11 nm² by 25 Å, with a dipole correction. Its k-mesh is 2×2 shifted for structures and 3×3 for energies, which are extrapolated from a Gaussian smearing of 0.2 eV. Each energy had a search for lower electronic states. rev-vdW-DF2's also tested for a magnet, and the other methods have spin only where it found one. In a bond or a structure the slab's atoms are marked (s) and the layer's (l), and z is from the slab's highest atom under the layer alone. Atoms count as bonded within 1.22 times the sum of their covalent radii plus 0.1 Å, and hollows of different stacking aren't told apart. Wavenumbers are with the slab held still, so by the reduced mass the stretch of a bond to one of its atoms is too low, by up to about half where that atom is much the lighter. The layer is held still too, so the stretch of a heavy atom's bond to one of its light atoms can be several times too low. The layer's copies are spectators, and whatever the equation names is added to them. Every structure has that same count, which stay whole on the slab but are arranged anew, and its energy is taken against the layer alone, as its own search arranged it, which needn't be the lowest way. What is added can squeeze the spectators into the rest of a small cell, which can cost more than on a wide face at this coverage. Only a metal atom that is added, bare or in a complex, may bond to spectators, and not if one of its ligands is their like. Any other bond to one counts as another species, and so as another step. Whether such a layer would form, or last at a process's temperature, isn't tested here. Each reactant and product is at its lowest found, in a cell of its own with the whole layer. But MoOCl4* was sought by landing the free molecule, so a lower form may lie behind a barrier. A path may pass through such a form, and the values still count from the given one.", "the_layer_alone_in_rev-vdW-DF2": {"copies_by_their_bonds": {"C to 4 Mo; O to 1 Mo": 4, "C to 3 Mo; O to 2 Mo": 2, "C to 2 Mo; O to 1 Mo": 1, "C to 2 Mo": 1}}, "search": "The learned potential PET-MAD began 18 scans and 40 guesses with the bonds half made, tried tops in 64 further arrangements of the spectators, and refined the lowest. DFT tried 3 of its lowest paths, and a lower one may exist. Moves between sites, of the spectators too, are taken to be faster than the step.", "known_errors": ["Against 15 barriers of small molecules on Ru, Rh, Ir and NiAl, derived from measurements (three are those of functionals that match molecular beams, one of them RPBE), the mean absolute error was 0.41 eV (46% of the mean size) in rev-vdW-DF2, 0.50 (55%) in r²SCAN+rVV10, 0.35 (39%) in optB88-vdW and 0.16 (18%) in RPBE. On average rev-vdW-DF2 put the 7 from the gas 0.56 eV (77%) too low, the 5 splittings on the surface 0.29 eV (31%) too low and the 3 recombinations 0.28 eV (22%) too high. In rev-vdW-DF2, 29 differences between them of over 0.2 eV (0.87 on average) were 58% off, and 86% had the right sign. So rev-vdW-DF2 missed our pass mark (0.2 eV and 25%, with differences under 50% off and 85% right in sign). RPBE met it. Trends between faces are barely tested. No measured case had a halogen, a precursor or a large ligand, or was on Mo or a silicide.", "In all 26 whole reactions that were checked against tabulated enthalpies (of metal halides, carbonyls and RuO₄), all four methods put the way from the gaseous precursor to the film too far uphill, by a mean 1.6 to 1.9 eV a molecule (47% to 57% of the mean size). Their spread doesn't show this error, and how it's shared among the steps is unknown.", "That check is of clean faces. Among spectators only two values were checked, water's binding among O on Ru and CO's barrier to burning among O on Rh (with 0.44 of a layer, against the measured 0.5), and the mean absolute error was 0.18 eV (20% of the mean size) in rev-vdW-DF2, 0.33 (37%) in r²SCAN+rVV10, 0.18 (21%) in optB88-vdW and 0.27 (30%) in RPBE. These are too few for a pass.", "A lower arrangement may exist. A fragment that is no step's reactant has seldom had such a start.", "Of 161 random states and tops on covered faces, a search twice as long from another seed found one lower by over 0.1 eV for 29 (18%), by 1.12 eV at most, and only a higher one for 25. It found one for 1 of the 2 that had none.", "In 14 random cases with no spin in the narrower cells, VASP's r²SCAN+rVV10 gave the saddles' heights over their two ends within 0.008 eV of this program's on average (1.0% of their mean size), and 0.04 eV at worst."], "outcome": "The top is a saddle that was converged on DFT's forces, with a negative curvature along its mode. DFT relaxations from its two sides gave the structures before and after it. Those could stop at 0.05 eV/Å, so either may be a shelf and no true minimum.", "top_above_the_reactants_eV": {"covered": {"rev-vdW-DF2": 0.34, "r²SCAN+rVV10": 0.38, "optB88-vdW": 0.38, "RPBE": 0.48, "range": "0.14 eV, 35% of their mean size (0.04 eV without RPBE)"}, "clean": {"rev-vdW-DF2": 0.08, "r²SCAN+rVV10": 0.06, "optB88-vdW": 0.08, "RPBE": 0.05}}, "top_above_the_free_molecule_eV": {"covered": {"rev-vdW-DF2": -4.15, "r²SCAN+rVV10": -4.48, "optB88-vdW": -4.26, "RPBE": -1.77, "range": "2.71 eV, 74% of their mean size (0.33 eV without RPBE)", "signs": "agree"}, "clean": {"rev-vdW-DF2": -6.79, "r²SCAN+rVV10": -7.53, "optB88-vdW": -6.72, "RPBE": -4.6}}, "rise_of_the_top_from_the_clean_face_eV": {"rev-vdW-DF2": 2.64, "r²SCAN+rVV10": 3.05, "optB88-vdW": 2.46, "RPBE": 2.82, "range": "0.59 eV, 22% of their mean size (0.59 eV without RPBE)", "signs": "agree"}, "rates": {"about": "By transition-state theory, at kT/h over the highest in free energy of the top and the two sides, with no tunnelling, diffusion or count of equivalent paths. Where two fragments meet, a constant is per site, and is to be multiplied by both coverages. The adsorbate's atoms vibrate harmonically on a rigid slab, with imaginary modes and those under 50 cm⁻¹ raised to that, which understates the entropy of what is loosely bound. They leave out the layer's own vibrations and the entropy of its arrangements. The products apart have no energy here, so no rise to them is counted.", "°C": [200, 300, 400], "forward": {"rev-vdW-DF2_zero_point_change_to_the_top_eV": -0.02, "rev-vdW-DF2_prefactor_over_the_top_at_300_°C_per_s": "5.4e+12", "log10_rate_constant_per_s": {"rev-vdW-DF2": [9.3, 9.9, 10.4], "r²SCAN+rVV10": [8.9, 9.6, 10.1], "optB88-vdW": [8.9, 9.6, 10.1], "RPBE": [7.7, 8.6, 9.3], "range": [1.6, 1.3, 1.1], "range_without_RPBE": [0.4, 0.3, 0.3]}}, "from_the_gas": {"about": "Of an ideal gas that is trapped at every collision, and then either leaves or takes this step, on 15 sites a nm². It assumes a free way to where the path begins, which may be a ready hole in the layer, so the real chance may be orders of magnitude lower.", "collisions_per_site_and_s_at_10_Pa": [5100.0, 4600.0, 4300.0], "log10_chance_per_collision_if_the_way_in_is_free": {"rev-vdW-DF2": [0.0, 0.0, 0.0], "r²SCAN+rVV10": [0.0, 0.0, 0.0], "optB88-vdW": [0.0, 0.0, 0.0], "RPBE": [0.0, 0.0, 0.0], "range": [0.0, 0.0, 0.0], "range_without_RPBE": [0.0, 0.0, 0.0]}}}, "in_rev-vdW-DF2": {"apart": {"MoOCl4*": "Mo to 4 Mo; Cl to 2 Mo (×2); Cl to 1 Mo; O to 3 Mo"}, "along_the_path": {"before": {"eV_against_the_top_on_the_structures_mesh": -0.21, "parting_Mo1–Cl3_Å": 2.43, "bonded": "Mo to 4 Mo; Cl to 2 Mo (×3); O to 3 Mo"}, "top": {"eV_against_the_top_on_the_structures_mesh": 0.0, "parting_Mo1–Cl3_Å": 2.92, "bonded": "Mo to 5 Mo; Cl to 1 Mo; Cl to 2 Mo (×2); O to 3 Mo"}, "after": {"eV_against_the_top_on_the_structures_mesh": -0.71, "parting_Mo1–Cl3_Å": 4.09, "bonded": "Mo to 6 Mo; Cl to 1 Mo; Cl to 3 Mo; Cl to 2 Mo; O to 3 Mo"}}, "at_the_top": {"bonds_to_the_slab_Å": {"Mo1–Mo(s)": [2.63, 2.71, 2.86, 3.29, 3.36], "Cl2–Mo(s)": [2.43], "Cl3–Mo(s)": [2.41, 2.68], "Cl5–Mo(s)": [2.48, 2.52], "O6–Mo(s)": [2.08, 2.1, 2.11]}, "own_bonds_Å": {"Mo1–Cl2": 2.48, "Mo1–Cl3": 2.92, "Mo1–Cl4": 2.36, "Mo1–Cl5": 2.5, "Mo1–O6": 2.1}, "bader_charge_e": -1.95, "bader_charges_e": {"Mo1": 1.14, "Cl2": -0.5, "Cl3": -0.53, "Cl4": -0.47, "Cl5": -0.49, "O6": -1.1}, "work_function_eV": {"the_layer_alone": 5.71, "with_it": 6.13}, "wavenumbers_cm-1": "74i 87 93 104 109 134 141 156 168 227 237 265 273 286 323 365 431 512", "to_the_nearest_spectators_Å": ["Cl3–C(l) 2.85", "Cl2–O(l) 3.05", "Cl3–C(l) 3.06"], "structure_Å": "Mo1 0.00 0.00 0.91; Cl2 0.68 -2.13 1.99; Cl3 2.86 0.43 1.29; Cl4 0.29 0.99 3.03; Cl5 -2.36 0.01 1.74; O6 -0.70 1.79 0.06; Mo(s) 0.23 -0.79 -1.83; Mo(s) -1.76 1.12 -1.64; Mo(s) 1.14 1.60 -0.95; Mo(s) 0.12 -3.20 -0.11; Mo(s) -1.84 -1.51 -0.21; Mo(s) 3.16 -0.20 -1.02; Mo(s) 4.22 2.25 -0.14; Mo(s) -3.89 0.35 -0.18; Mo(s) -0.72 3.61 -0.94; C(l) 2.77 3.25 1.69; O(l) 3.12 -3.73 1.08; C(l) 5.06 -1.68 1.12"}}, "doubts": ["The barrier to getting through the layer from the gas has no estimate here, and may be what limits this step.", "Some of these results are doubtful; see the notes after them."], "notes_on_the_results": {"doubts": ["On PET-MAD 11 of 56 starts of MoOCl4* broke up, so it may split where it reaches the slab, as most of those starts put it in a ready hole in the layer. Its state is only the lowest that stayed whole.", "On PET-MAD 50 of 64 starts of MoOCl4* on the clean face broke up, so it may split as it lands. Its state is only the lowest that stayed whole."]}, "run_times": ["a search for a fragment's layers with the learned potential PET-MAD (110 atoms): 4,876 s on 16 vCPUs (AMD EPYC).", "anneals by molecular dynamics, and relaxations with a learned potential, and not DFT (82 atoms): 76 s on one shared H100.", "relaxations with a learned potential, and not DFT (82 atoms): 2 s on one shared H100.", "rev-vdW-DF2 relaxation of a slab in our DFT code, 5 runs (82 atoms): 141 to 314 s each on 16 vCPUs (AMD EPYC, Intel Xeon).", "rev-vdW-DF2 single point on a slab in our DFT code, with a search for lower electronic states, 3 runs (82 to 88 atoms): 53 to 517 s each on 16 vCPUs (AMD EPYC).", "a search for a fragment's poses with the learned potential PET-MAD (72 atoms): 441 s on 16 vCPUs (AMD EPYC).", "a search for a step's saddles with the learned potential PET-MAD, 2 runs (72 to 88 atoms): 631 to 1,620 s each on 16 vCPUs (AMD EPYC, Intel Xeon).", "a search for a fragment's poses among spectators with the learned potential PET-MAD (88 atoms): 1,255 s on 16 vCPUs (AMD EPYC).", "rev-vdW-DF2 search for a saddle and its ends in our DFT code, with the learned potential PET-MAD choosing the steps (88 atoms): 1,061 s on 16 vCPUs (AMD EPYC).", "r²SCAN+rVV10 single point on a slab in our DFT code, with a search for lower electronic states, 2 runs (82 to 88 atoms): 154 to 192 s each on 16 vCPUs (AMD EPYC).", "optB88-vdW single point on a slab in our DFT code, with a search for lower electronic states, 2 runs (82 to 88 atoms): 70 to 89 s each on 16 vCPUs (AMD EPYC).", "RPBE single point on a slab in our DFT code, with a search for lower electronic states, 2 runs (82 to 88 atoms): 74 to 117 s each on 16 vCPUs (AMD EPYC, Intel Xeon).", "rev-vdW-DF2 force constants of an adsorbate by finite differences in our DFT code (88 atoms): 892 s on 16 vCPUs (Intel Xeon)."]}